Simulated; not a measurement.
{"formula": "Hf2Mo2C3", "space_group": "C2/m", "property": "plasma frequency and Fermi velocity", "method": {"name": "r²SCAN", "program": "The DFT code and BoltzTraP2 26.3.1", "known_error": "In our tests on 28 metals, its plasma frequencies missed the measured ones by 13% in the median and were mostly too high, most of all in the magnets Fe and FeSn, at 1.7 and 2.6 times the measured."}, "notes": ["BoltzTraP2 interpolated the bands from 614 irreducible k-points. The sums over the Fermi surface are at 300 K, without spin–orbit coupling. The plasma frequency is Drude's, unscreened. All electrons are taken to have one mean free path λ, which isn't calculated. Correlations that make electrons heavier are left out."], "values": {"plasma_frequency_eV": 4.16, "rms_fermi_velocity_1e5_m_per_s": 4.65, "resistivity_times_mean_free_path_1e-16_ohm_m2": 14.1, "lowest_plasma_frequency_eV": 3.21, "highest_plasma_frequency_eV": 4.91, "resistivity_times_mean_free_path_along_best_axis_1e-16_ohm_m2": 10.2, "resistivity_times_mean_free_path_along_worst_axis_1e-16_ohm_m2": 23.6}, "structure": {"cell": {"a": 10.699, "b": 3.181, "c": 5.43, "beta": 105.51}, "sites": [["Hf", "4i", 0.382, 0, 0.146], ["Mo", "4i", 0.1429, 0, 0.3515], ["C", "2a", 0, 0, 0], ["C", "4i", 0.2495, 0, 0.7505]], "relaxed_in": "r²SCAN", "starting_structure": "a calculated one, made by putting other elements into a structure from the Materials Project or the Crystallography Open Database and relaxing it with the learned potential PET-OMat"}, "ground_state": {"method": "r²SCAN", "program": "dft", "energy_above_hull_meV_per_atom": 43, "magnetic_order": "none"}, "notes_on_the_results": {"notes": ["The plasma frequency is 4.91 eV at 32° from the normal to the ab plane, 4.19 along b and 3.21 at 32° from a, with a root mean square of 4.16.", "The resistivity times λ is 10.2 × 10⁻¹⁶ Ω m² at 33° from the normal to the ab plane, 13.9 along b and 23.6 at 33° from a, with a harmonic mean of 14.1."]}, "run_times": {"this_property": ["r²SCAN single point with band energies, 3 runs (7 atoms, 525 k-points): from 8 s (bands at 262 k-points) to 11 s (bands at 614 k-points) on 16 vCPUs (AMD EPYC), summing to 27 s.", "BoltzTraP2, band interpolation and Boltzmann transport, 2 runs (7 atoms, 4 bands): 5 s (262 irreducible k-points) and 5 s (614 irreducible k-points) on 4 vCPUs (AMD EPYC).", "Together these used 7.9 vCPU-minutes."]}}